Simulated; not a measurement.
{"formula": "BaAgAuS2", "space_group": "Cmme", "property": "infrared spectrum", "method": {"name": "r²SCAN, from the harmonic vibrations at Γ and the Born charges", "program": "dft", "known_error": "In our tests of r²SCAN on 200 measured infrared and Raman lines of 41 crystals, half of the frequencies were within 1.6% and nine in ten within 7%, soft ones worst, but no intensity was compared with a measurement."}, "notes": ["By symmetry, the optical modes are 3Ag + 2B1g + 3B2g + 4B3g, seen in Raman spectra alone; 5B1u + 5B2u + 3B3u, seen in infrared spectra alone; and 2Au, seen in neither.", "Only a few kinds of bond are examined in naming a mode's motion, so it may also stretch others.", "The lines are at their harmonic, transverse frequencies. Stability away from Γ wasn't calculated. Intensities are areas, averaged over directions and for a mole of the formula as it's written. A relative one has the largest as 100, and is null where symmetry forbids the line. Brackets give the direction of the field that is absorbed. Only the main shares of the kinetic energy are given.", "The values leave out spin–orbit coupling.", "The remaining notes are on the crystal's structure and ground state.", "r²SCAN puts Cu's and Ag's filled d levels too high, so such a compound's gap is typically 0.6 to 1.1 eV too narrow, and can close."], "caution": "Some of these results are doubtful; see the notes after them.", "values": {"infrared_active_lines": 13, "strongest_line_cm-1": 109, "its_intensity_km_per_mol": 329, "total_intensity_km_per_mol": 1323, "highest_polar_longitudinal_frequency_cm-1": 346, "lines": [{"frequency_cm-1": 36, "symmetry": "B3u (∥ a)", "relative_intensity": 7, "raman_active": false, "kinetic_energy": "Ba 69%, Au 26%"}, {"frequency_cm-1": 43, "symmetry": "B2u (∥ b)", "relative_intensity": 1, "raman_active": false, "kinetic_energy": "Au 90%", "motion": "shifts AuS₂ groups"}, {"frequency_cm-1": 47, "symmetry": "B3u (∥ a)", "relative_intensity": 5, "raman_active": false, "kinetic_energy": "Ag 73%, Au 25%"}, {"frequency_cm-1": 49, "symmetry": "B3g", "relative_intensity": null, "raman_active": true, "kinetic_energy": "Ba 89%"}, {"frequency_cm-1": 51, "symmetry": "B1g", "relative_intensity": null, "raman_active": true, "kinetic_energy": "Ag 96%"}, {"frequency_cm-1": 54, "symmetry": "B2g", "relative_intensity": null, "raman_active": true, "kinetic_energy": "Ag 97%"}, {"frequency_cm-1": 56, "symmetry": "B1u (∥ c)", "relative_intensity": 1, "raman_active": false, "kinetic_energy": "Au 63%, Ba 20%"}, {"frequency_cm-1": 66, "symmetry": "B2u (∥ b)", "relative_intensity": 15, "raman_active": false, "kinetic_energy": "Au 44%, Ag 44%"}, {"frequency_cm-1": 67, "symmetry": "B1u (∥ c)", "relative_intensity": 0, "raman_active": false, "kinetic_energy": "Ag 62%, Ba 25%"}, {"frequency_cm-1": 79, "symmetry": "B3g", "relative_intensity": null, "raman_active": true, "kinetic_energy": "Ag 73%, S 16%"}, {"frequency_cm-1": 84, "symmetry": "B1u (∥ c)", "relative_intensity": 2, "raman_active": false, "kinetic_energy": "Au 73%, Ba 17%", "motion": "shifts AuS₂ groups"}, {"frequency_cm-1": 86, "symmetry": "Au", "relative_intensity": null, "raman_active": false, "kinetic_energy": "Au 100%", "motion": "shifts AuS₂ groups"}, {"frequency_cm-1": 86, "symmetry": "B2g", "relative_intensity": null, "raman_active": true, "kinetic_energy": "Ba 98%"}, {"frequency_cm-1": 89, "symmetry": "B2u (∥ b)", "relative_intensity": 30, "raman_active": false, "kinetic_energy": "Ba 64%, Ag 27%"}, {"frequency_cm-1": 97, "symmetry": "Ag", "relative_intensity": null, "raman_active": true, "kinetic_energy": "Ba 98%"}, {"frequency_cm-1": 108, "symmetry": "B1g", "relative_intensity": null, "raman_active": true, "kinetic_energy": "S 96%", "motion": "turns AuS₂ groups"}, {"frequency_cm-1": 109, "symmetry": "B3u (∥ a)", "relative_intensity": 100, "raman_active": false, "kinetic_energy": "S 86%", "motion": "bends AuS₂ groups"}, {"frequency_cm-1": 152, "symmetry": "B1u (∥ c)", "relative_intensity": 97, "raman_active": false, "kinetic_energy": "S 84%", "motion": "bends AuS₂ groups"}, {"frequency_cm-1": 156, "symmetry": "B3g", "relative_intensity": null, "raman_active": true, "kinetic_energy": "S 81%, Ag 19%", "motion": "turns AuS₂ groups"}, {"frequency_cm-1": 166, "symmetry": "B2g", "relative_intensity": null, "raman_active": true, "kinetic_energy": "S 97%", "motion": "turns AuS₂ groups"}, {"frequency_cm-1": 176, "symmetry": "B2u (∥ b)", "relative_intensity": 48, "raman_active": false, "kinetic_energy": "S 92%", "motion": "bends AuS₂ groups"}, {"frequency_cm-1": 182, "symmetry": "Au", "relative_intensity": null, "raman_active": false, "kinetic_energy": "S 100%", "motion": "bends AuS₂ groups"}, {"frequency_cm-1": 217, "symmetry": "Ag", "relative_intensity": null, "raman_active": true, "kinetic_energy": "S 98%", "motion": "turns AuS₂ groups"}, {"frequency_cm-1": 304, "symmetry": "B3g", "relative_intensity": null, "raman_active": true, "kinetic_energy": "S 100%", "motion": "stretches Au–S symmetrically"}, {"frequency_cm-1": 314, "symmetry": "B2u (∥ b)", "relative_intensity": 65, "raman_active": false, "kinetic_energy": "S 81%, Au 19%", "motion": "stretches Au–S antisymmetrically"}, {"frequency_cm-1": 334, "symmetry": "B1u (∥ c)", "relative_intensity": 30, "raman_active": false, "kinetic_energy": "S 84%, Au 15%", "motion": "stretches Au–S antisymmetrically"}, {"frequency_cm-1": 342, "symmetry": "Ag", "relative_intensity": null, "raman_active": true, "kinetic_energy": "S 100%", "motion": "stretches Au–S symmetrically"}]}, "structure": {"cell": {"a": 6.034, "b": 14.048, "c": 5.514}, "sites": [["Ag", "4a", 0.25, 0, 0], ["Ba", "4g", 0, 0.25, 0.2545], ["Au", "4d", 0, 0, 0.5], ["S", "8m", 0, 0.1326, 0.7581]], "relaxed_in": "r²SCAN", "starting_structure": "a calculated one from the Alexandria database"}, "ground_state": {"method": "r²SCAN", "program": "dft", "energy_above_hull_meV_per_atom": 37, "magnetic_order": "none"}, "notes_on_the_results": {"notes": ["The second strongest line, at 152 cm⁻¹, is 97% as strong as the strongest, so a small error could make them change places.", "The Born charges, as means over directions and each element's atoms, are 1.08 for Ag, 3.24 for Ba, 0.46 for Au and −2.39 for S. A line's dipole needn't follow from the mean Born charges, since their principal values run from −0.55 to 1.39 for Au."]}, "run_times": {"this_property": ["r²SCAN DFPT Γ-point phonons, permittivity and Born charges with their ground state (10 atoms, 90 k-points, further k-points of its own for the field's response): 1.9 min on 16 vCPUs (Intel Xeon)."]}}